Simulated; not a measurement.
{"formula": "Na2PuZrTe4", "space_group": "P2/m", "property": "magnetic ground state among collinear orders", "method": {"name": "r²SCAN+rVV10", "program": "dft", "known_error": "On compounds of Ce, Yb and the actinides in our tests, it told rightly whether a magnet has a net moment or is an antiferromagnet in 29 of 41, and gave moments to 30 of 43 that have no magnetic order."}, "notes": ["The moments are spins alone, and a site's is that within a sphere whose radius is about 0.4 of its atom's shortest bond.", "A label such as Te1 counts that element's sites, in the structure's order.", "The values with spin–orbit coupling rest on a further run, with no atom moved and the spins started along c. All the others leave it out. A small change in an actinide's spin doesn't show that the coupling matters little.", "A partly filled 5f shell has several states in r²SCAN, and a calculation can end in one that is up to 0.1 eV per atom above the lowest, with another gap and another ranking of the magnetic orders. In our tests, r²SCAN's volumes for metals with moments on plutonium ran from 6% too small to 10% too large.", "The moments on plutonium are the spins alone, without the orbital moment, which opposes the spin and is usually as large or larger. The real moments on plutonium, and their order, may be quite different, and in many such metals they vanish. With five 5f electrons plutonium's real moment is about 1 μB at most, and with six it is zero, so a larger spin here doesn't mean a larger real moment.", "DFT can miss strong correlation in the 5f bands of plutonium, so the real states at the Fermi level may be quite different.", "r²SCAN+rVV10 can give a metal moments that are too large, or that the real one lacks, and can choose the wrong order."], "caution": "Some of these results are doubtful; see the notes after them.", "values": {"magnetic_order": "antiferromagnetic", "kind_of_order_is_decided_in_this_method": false, "net_moment_μB_per_formula_unit": 0.0, "site_moments_μB": {"Pu": [5.09, -5.09], "Zr": [0.46, -0.46], "Te1": [0.06, -0.06], "Te2": [0.04, -0.04]}, "with_spin_orbit": {"sizes_of_spin_moments_μB": {"Pu": 4.85, "Zr": 0.51}}, "without_it_on_the_same_k_points": {"sizes_of_spin_moments_μB": {"Pu": 5.09, "Zr": 0.46}}, "list_of_orders": [{"order": "parallel spins", "energy_meV_per_magnetic_atom": 0}, {"order": "the ground state's order (spins opposed in none of the Pu–Pu pairs at 4.29 Å, none of the Zr–Zr pairs at 4.29 Å and all of the Pu–Pu pairs at 7.92 Å)", "energy_meV_per_magnetic_atom": 0.1}, {"order": "spins opposed in half of the Pu–Pu pairs at 4.29 Å, half of the Zr–Zr pairs at 4.29 Å and none of the Pu–Pu pairs at 7.92 Å (0.4 μB on Zr)", "energy_meV_per_magnetic_atom": 7.5}, {"order": "spins opposed in all of the Pu–Pu pairs at 4.29 Å, all of the Zr–Zr pairs at 4.29 Å and none of the Pu–Pu pairs at 7.92 Å (0.3 μB on Zr)", "energy_meV_per_magnetic_atom": 11.9}]}, "structure": {"cell": {"a": 7.452, "b": 4.29, "c": 7.918, "beta": 108.01}, "sites": [["Na", "1a", 0, 0, 0], ["Na", "1e", 0.5, 0.5, 0], ["Pu", "1f", 0, 0.5, 0.5], ["Zr", "1g", 0.5, 0, 0.5], ["Te", "2m", 0.2615, 0, 0.7389], ["Te", "2n", 0.2712, 0.5, 0.2704]], "relaxed_in": "r²SCAN+rVV10", "starting_structure": "a calculated one from the Alexandria database"}, "ground_state": {"method": "r²SCAN+rVV10", "program": "dft", "energy_above_hull_meV_per_atom": 19}, "notes_on_the_results": {"notes": ["By their coarse meshes of k-points, the list's energies can be several meV off.", "The magnetic order is undecided, since the lowest states are too close to rank with confidence. One of them has a net moment of 6.0 μB per formula unit, and the values are for another. Spins are parallel out to 7.45 Å, and opposed in all of the Pu–Pu pairs at 7.92 Å and in all of the Zr–Zr pairs at 7.92 Å. The spins form alternating (001) layers, 7.5 Å apart.", "This is the lowest state found from 13 collinear starts. The list's distances and energies, per Pu or Zr atom, are from rougher runs with fewer k-points, on the structure relaxed from parallel spins. With the full k-points, and relaxed only where that promised a gain, this state lies 0.3 meV per Pu or Zr atom below parallel spins. Relaxing this order promised next to no gain, so its structure is the one to which the parallel start relaxed. The list leaves out further states, from +12.2 up."]}}